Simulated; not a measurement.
{"formula": "K3La(AsO4)2", "space_group": "P2_1", "property": "effective masses", "method": {"name": "r²SCAN without spin–orbit coupling or phonons, as the bare bands' conductivity masses, averaged over each edge's carriers at 300 K", "program": "The DFT code and BoltzTraP2 26.3.1"}, "notes": ["A carrier's mass is the harmonic mean over directions.", "The distance to the next band is the least at one k-point, among the states within 0.1 eV of the edge.", "Coordinates of k are in the reciprocal axes of the conventional cell.", "The remaining notes are on the crystal's structure and ground state.", "The gap in r²SCAN is typically 20 to 30% too narrow, by our tests."], "caution": "Some of these results are doubtful; see the notes after them.", "structure": {"cell": {"a": 7.618, "b": 5.882, "c": 9.945, "beta": 91.32}, "sites": [["K", "2a", 0.0089, 0, 0.1926], ["K", "2a", 0.1407, 0.5114, 0.4074], ["K", "2a", 0.3058, 0.9882, 0.917], ["La", "2a", 0.4907, 0.4843, 0.7089], ["As", "2a", 0.2559, 0.4874, 0.0842], ["As", "2a", 0.301, 0.0144, 0.574], ["O", "2a", 0.0385, 0.4735, 0.0995], ["O", "2a", 0.2093, 0.9926, 0.4179], ["O", "2a", 0.2218, 0.2439, 0.6559], ["O", "2a", 0.2616, 0.7776, 0.6645], ["O", "2a", 0.318, 0.4833, 0.9217], ["O", "2a", 0.3336, 0.73, 0.1564], ["O", "2a", 0.3505, 0.2624, 0.1647], ["O", "2a", 0.4831, 0.5701, 0.449]], "relaxed_in": "r²SCAN", "starting_structure": "a calculated one from the Materials Project"}, "values": {"electron_mass_mₑ": 0.53, "electron_masses_by_direction_mₑ": {"along b": 0.51, "at 32° from c": 0.52, "at 32° from the normal to the bc plane": 0.57}, "electron_density_of_states_mass_mₑ": 0.52, "effective_density_of_conduction_states_at_300_K_per_cm3": 9.5e+18, "conduction_bottom_at": "Γ", "distance_to_the_next_conduction_band_eV": 0.59, "hole_mass_mₑ": 13, "hole_masses_by_direction_mₑ": {"normal to the bc plane": 11, "along b": 12, "along c": 20}, "hole_density_of_states_mass_mₑ": 17, "effective_density_of_valence_states_at_300_K_per_cm3": 1.7e+21, "valence_top_at": "zone-boundary point k = (0.5, 0, 0)", "distance_to_the_next_valence_band_eV": 0.0}, "ground_state": {"method": "r²SCAN", "program": "dft", "energy_above_hull_meV_per_atom": 0, "magnetic_order": "none"}, "notes_on_the_results": {"notes": ["The valence band comes within 0.02 eV of its top at Γ too."], "on_the_method": {"known_error": "We have no test on bands as narrow as its holes', whose masses depend strongly on the functional, and whose real carriers often hop as small polarons, while in our tests the electrons' masses of 12 semiconductors were 8% off HSE06's."}}, "run_times": {"this_property": ["r²SCAN single point with band energies, 5 runs (28 atoms, 24 k-points): from 32 s (bands at 39 k-points) to 3.4 min (bands at 320 k-points) on 16 vCPUs (AMD EPYC), summing to 13 min.", "r²SCAN single point with band energies (28 atoms, 24 k-points, bands at 1 k-point): 49 s on 4 vCPUs (Intel Xeon).", "BoltzTraP2, band interpolation and Boltzmann transport (28 atoms, 9 bands, 490 irreducible k-points): 5 s on 4 vCPUs (AMD EPYC).", "Together these used 3.4 vCPU-hours."]}}